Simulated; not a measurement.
{"formula": "CsNiPaTe3", "space_group": "P2_1/m", "property": "Bader charges", "method": {"name": "r²SCAN+rVV10, with Bader's analysis of the density", "program": "our DFT code", "known_error": "In our tests on over 100 crystals, our DFT code's and VASP's mean charges of an element differed by 0.01 e in the median, and by about 0.3 e at most, in perchlorates, where our DFT code's match a calculation with all the electrons."}, "notes": ["Sites are numbered by element in the order of the structure's list, and are given only where an element's atoms differ by 0.05 e or more.", "A Bader charge is not an oxidation state: in a salt it's usually smaller, and in an alloy it also counts how the atoms share the space.", "Our own script averages the atoms' charges, and gives any maximum of the density on a bond between two like atoms of a non-metal or metalloid to those atoms.", "Electrons between the atoms, as in an electride, count as an atom's unless the density has a maximum there.", "The values leave out spin–orbit coupling.", "The remaining notes are on the crystal's structure and ground state.", "Few compounds of Pa have been made, so a missing competing phase is likelier than usual.", "DFT can miss strong correlation in the 5f bands of protactinium, so the real states at the Fermi level may be quite different."], "caution": "The crystal's structure or ground state is in some doubt; see the notes after the results.", "structure": {"cell": {"a": 10.223, "b": 4.161, "c": 10.674, "beta": 115.02}, "sites": [["Cs", "2e", 0.2362, 0.25, 0.2741], ["Ni", "2e", 0.113, 0.25, 0.6486], ["Pa", "2e", 0.7037, 0.25, 0.1656], ["Te", "2e", 0.1044, 0.25, 0.8809], ["Te", "2e", 0.5258, 0.25, 0.8436], ["Te", "2e", 0.8333, 0.25, 0.4679]], "relaxed_in": "r²SCAN+rVV10", "starting_structure": "a calculated one from the Alexandria database"}, "values": {"mean_charges_e": {"Cs": 0.77, "Ni": -0.1, "Pa": 1.8, "Te": -0.82}, "charges_of_unlike_sites_e": {"Te1": -0.83, "Te2": -1.01, "Te3": -0.63}, "mean_basin_volumes_Å3": {"Cs": 38.1, "Ni": 15.6, "Pa": 21.8, "Te": 41.3}}, "ground_state": {"method": "r²SCAN+rVV10", "program": "our DFT code", "energy_above_hull_meV_per_atom": 47, "magnetic_order": "ferrimagnetic", "kind_of_order_is_decided_in_this_method": false}, "notes_on_the_results": {"notes": ["The basins leave out 3% of the cell, where the density is under 0.001 electrons per bohr³.", "The remaining notes are on the crystal's structure and ground state.", "DFT often gives a metal weak moments that the real one lacks, so this one's may not be real.", "Spin–orbit coupling takes the ground state's density of states at the Fermi level from 0.34 to 0.51 per eV per atom. So large a change may come from a sharp peak, and is then unreliable.", "Spin–orbit coupling takes the ground state's largest spin moment from 0.29 to 0.18 μB."]}, "run_times": {"this_property": ["Our DFT code, r²SCAN+rVV10 single point with Bader charges (12 atoms, 288 k-points, spin-polarised): 6.0 min on 16 vCPUs (Intel Xeon)."]}}